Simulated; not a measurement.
{"formula": "TaRhPd6", "space_group": "I4/mmm", "property": "Bader charges", "method": {"name": "r²SCAN, with Bader's analysis of the density", "program": "our DFT code", "known_error": "In our tests on over 100 crystals, our DFT code's and VASP's mean charges of an element differed by 0.01 e in the median, and by about 0.3 e at most, in perchlorates, where our DFT code's match a calculation with all the electrons."}, "notes": ["Sites are numbered by element in the order of the structure's list, and are given only where an element's atoms differ by 0.05 e or more.", "A Bader charge is not an oxidation state: in a salt it's usually smaller, and in an alloy it also counts how the atoms share the space.", "Our own script averages the atoms' charges, and gives any maximum of the density on a bond between two like atoms of a non-metal or metalloid to those atoms.", "Electrons between the atoms, as in an electride, count as an atom's unless the density has a maximum there.", "The values leave out spin–orbit coupling."], "structure": {"cell": {"a": 3.909, "c": 15.65}, "sites": [["Ta", "2a", 0, 0, 0], ["Rh", "2b", 0, 0, 0.5], ["Pd", "4e", 0, 0, 0.252], ["Pd", "8g", 0, 0.5, 0.121]], "relaxed_in": "r²SCAN", "starting_structure": "a calculated one from the Alexandria database"}, "values": {"mean_charges_e": {"Ta": 1.68, "Rh": -0.4, "Pd": -0.21}, "charges_of_unlike_sites_e": {"Pd1": -0.08, "Pd2": -0.28}, "mean_basin_volumes_Å3": {"Ta": 12.3, "Rh": 15.2, "Pd": 15.3}}, "ground_state": {"method": "r²SCAN", "program": "our DFT code", "energy_above_hull_meV_per_atom": 30, "magnetic_order": "none"}, "run_times": {"this_property": ["Our DFT code, r²SCAN single point with Bader charges (8 atoms, 800 k-points): 16 s on 4 vCPUs (AMD EPYC)."]}}